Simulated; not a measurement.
{"formula": "Fe3RhPd2", "space_group": "Cmmm", "property": "electric field gradients and quadrupole couplings", "method": {"name": "r²SCAN", "program": "our DFT code", "known_error": "In our tests on 74 crystals, none a known magnet or with a U, 83 quadrupole couplings lay typically 10% from the measured ones, but small ones can be far off, and in four salts with nearly degenerate d orbitals Fe's Mössbauer splittings were mostly 1.6 to 3 times too large."}, "notes": ["The gradients are for atoms at rest. Vzz is the tensor's principal value of largest size. A coupling is the size of eQVzz/h, for the isotope's tabulated quadrupole moment Q (Stone, IAEA, INDC(NDS)-0833, 2021). A site's number counts its element's sites in the structure's order.", "The gradient at Pd is what is left of large parts that cancel. In our repeats of gradients over 0.3 × 10²¹ V/m² that passed our other checks, our DFT code's and VASP's sizes differed by over a quarter at 3 of 36 sites of Pd and 12 of 55 of Pt.", "The gradients are those of the magnetic state, whose order, uneven filling of the orbitals or slight distortion can give a site a gradient or an asymmetry that the structure's symmetry forbids. Where it makes a site's atoms differ, the largest is given. An NQR line leaves out the hyperfine field of that order, which would split it.", "The remaining notes are on the crystal's structure and ground state.", "r²SCAN puts the magnetic metals Cr, Fe and Co too low in energy beside many of their compounds, so one that has been made can seem unstable, most of all where that element is among its competing phases.", "r²SCAN can give a metal moments that are too large, or that the real one lacks, and can choose the wrong order."], "caution": "Some of these results are doubtful; see the notes after them.", "structure": {"cell": {"a": 3.926, "b": 11.714, "c": 3.556}, "sites": [["Fe", "2a", 0, 0, 0], ["Fe", "4i", 0, 0.3374, 0], ["Rh", "2c", 0.5, 0, 0.5], ["Pd", "4j", 0, 0.1685, 0.5]], "relaxed_in": "r²SCAN", "starting_structure": "a calculated one from the Alexandria database"}, "values": {"sites": {"Fe1": {"Vzz_1e21_V_per_m2": -3.08, "asymmetry": 0.64}, "Fe2": {"Vzz_1e21_V_per_m2": -1.29, "asymmetry": 0.13}, "Rh": {"Vzz_1e21_V_per_m2": 1.29, "asymmetry": 0.23}, "Pd": {"Vzz_1e21_V_per_m2": 3.84, "asymmetry": 0.1, "Vzz_axis": "along c", "isotope": "105Pd", "quadrupole_coupling_size_MHz": 61.4, "highest_NQR_line_MHz": 18.4}}}, "ground_state": {"method": "r²SCAN", "program": "our DFT code", "energy_above_hull_meV_per_atom": 59, "magnetic_order": "ferromagnetic"}, "notes_on_the_results": {"notes": ["By Löwdin's projections, Pd's d orbitals hold 9.33 electrons, and dxy + dx²−y² − (dxz + dyz)/2 − dz² is −0.01, with z along the axis of Vzz. These counts move charge from anions to cations, so they compare only between sites with like neighbours, and to about 0.03 electron. A positive imbalance makes Vzz more positive, but uneven p orbitals, which aren't counted, often outweigh it.", "At Fe1, Fe2 and Rh, a coarser mesh of k-points may change the gradient by up to a quarter, or by 0.04 × 10²¹ V/m² where it is small.", "The remaining notes are on the crystal's structure and ground state.", "The ground state leaves out spin–orbit coupling, which is strong on Rh, and can change or remove the moments, and with them the order and any gap."]}, "run_times": {"this_property": ["Our DFT code, r²SCAN single point with electric field gradients, 2 runs (6 atoms, spin-polarised): 60 s (2,304 k-points) and 1.7 min (4,800 k-points) on 16 vCPUs (AMD EPYC).", "Our DFT code, r²SCAN single point (6 atoms, 1,080 k-points, spin-polarised): 1.7 min on 4 vCPUs (AMD EPYC).", "Together these used 50 vCPU-minutes."]}}